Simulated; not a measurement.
{"formula": "Zr2RuPdSb2", "space_group": "I-42d", "property": "large polarons", "method": {"name": "r²SCAN, by Fröhlich's model and Feynman's solution of it, from the band masses, the Born charges and the vibrations at Γ", "program": "dft", "known_error": "In our tests on six simple semiconductors and halides, the electrons' coupling lay within 20% of the value that follows from measurements in five (listed by Devreese, arXiv:cond-mat/0004497) and was half of it in CuCl (whose measured phonon we took from memory), and holes, edges of d or f bands and compounds of Pb, Bi or Po weren't tested."}, "notes": ["Spin–orbit coupling is left out. Where an edge is made of the levels of Sb, other than s levels, it can change that carrier's mass severalfold, and the other values change with the mass.", "Masses are in electron masses, at the polar phonons' energy from each band edge, and α is the Fröhlich coupling. The model leaves out short-range forces, which can trap a carrier whatever its α.", "Here k is in the reciprocal vectors of the cell that is given."], "caution": "Some of these results are doubtful; see the notes after them.", "values": {"electron_frohlich_coupling": 0.362, "electron_polaron_binding_meV": 11, "electron_polaron_mass_m_e": 0.88, "hole_frohlich_coupling": 0.349, "hole_polaron_binding_meV": 10, "hole_polaron_mass_m_e": 0.7, "mean_longitudinal_polar_phonon_meV": 30}, "structure": {"cell": {"a": 6.336, "c": 12.638}, "sites": [["Zr", "8d", 0.2443, 0.25, 0.125], ["Ru", "4a", 0, 0, 0], ["Pd", "4b", 0, 0, 0.5], ["Sb", "8d", 0.7559, 0.25, 0.125]], "relaxed_in": "r²SCAN", "starting_structure": "a calculated one from the Open Quantum Materials Database"}, "ground_state": {"method": "r²SCAN", "program": "dft", "energy_above_hull_meV_per_atom": 0, "magnetic_order": "none"}, "notes_on_the_results": {"notes": ["ε∞ is 16.60 and ε₀ is 24.1, and 1/ε∞ − 1/ε₀, as a mean over directions, is 0.0188. The longitudinal polar modes that screen most lie at about 31 meV.", "Electrons, at a point near k = (0, 0, 0.74): the conductivity mass is 0.82, and α uses ⟨√m⟩² = 0.81. Summed over the polar modes, α is 0.36, and with a mean phonon of 30 meV the length √(ħ/2mω) is 12.6 Å. The polaron is bound by 10.9 meV, and its mass is 0.88.", "Holes, at Γ: the conductivity mass is 0.66, and α uses ⟨√m⟩² = 0.75, over 3 bands. Summed over the polar modes, α is 0.35, and with a mean phonon of 30 meV the length √(ħ/2mω) is 13.0 Å. The polaron is bound by 10.5 meV, and its mass is 0.70. By direction and band, the masses run from about 0.20 to 3.3 or more, so one mass stands for them only roughly. Another valley at a point near k = (0.46, 0.46, 0.45), 0.09 eV further from the gap, is left out.", "Each band within 0.12 eV of an edge is calculated out to 0.4 Å⁻¹ from it, and interpolated smoothly between the calculated directions. The conductivity mass is from the carriers' mean squared speed in those bands, by Boltzmann's weights. Their kT is set to two fifths of the phonons' energy, so that a parabolic band's current would be carried at that energy.", "For the coupling and the range of masses, a band is taken as a parabola in each direction, which understates α and the polaron's mass where it flattens further out. Where it doesn't reach the phonons' energy, the parabola is fitted where it comes nearest to that, and is rough. In the coupling, a split-off band counts by its Boltzmann factor at 300 K, or is left out if it's over 0.04 eV away and flat in some direction. A polaron's mass is the conductivity mass times the factor that Feynman's whole solution gives for the ellipsoid that best fits its band.", "With so narrow a calculated gap, ε∞ and a light band's mass can be far off, and the polarons' values with them.", "The remaining notes are on the crystal's structure and ground state.", "Without spin–orbit coupling, a narrow gap in r²SCAN of a compound of Sb, Te, Hg or Tl can be too wide as well as too narrow."]}, "run_times": {"this_property": ["r²SCAN DFPT Γ-point phonons, permittivity and Born charges with their ground state (12 atoms, 5×5×5 k-mesh, further k-points of its own for the field's response): 1.9 min on 16 vCPUs (Intel Xeon).", "r²SCAN single point with band energies, 6 runs (12 atoms, 5×5×5 k-mesh): from 25 s (bands at 1 k-point) to 58 s (bands at 49 k-points) on 4 vCPUs (Intel Xeon), summing to 4.1 min.", "Together these used 47 vCPU-minutes."]}}